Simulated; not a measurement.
{"kind": "the pinning of a ferroelectric domain wall by a point defect", "material": "Hf₀.₅Zr₀.₅O₂ (ordered, in planes that alternate along a)", "phase": "the polar orthorhombic phase (Pca2₁), with its long axis a, its polar and spacer layers of oxygen stacked along b, and its polar axis c. Its non-polar parent is taken as the cubic fluorite", "condition": "on its own relaxed lattice", "wall": "head-to-tail 90° wall on (011), a twin that exchanges b and c, by the operation (a,c,b)", "domains": "B is A under the operation (a,c,b) about a cation's site of the cubic fluorite. The tetragonal pattern is the oxygen columns' alternating shift along a.", "route": "As the wall moves, each oxygen stays within its own tetrahedron of cations.", "defect": "La in place of Hf, with a charge of −1", "site": "at (0, 0, 0) of the non-polar parent's cell", "method": "Plane-wave PAW DFT at 0 K, with no applied field and no zero-point energy, in our DFT code, whose builds are named with the runs below. The main method is r²SCAN+rVV10, on whose forces the structures were relaxed. The periodic cell has 264 sites and two walls, and is 39 Å long. Its vectors are held at the clean cell's, midway through a step. The defect repeats every 8.9 Å along the wall, one to 75 Å², and every energy is for that area. A uniform background balances its charge, with no correction. Its images make a charged sheet, whose field can attract a wall that is more polarisable than a domain. One wall was put at 4 places, 3.6 Å apart. At each, the defect began on its own site, wherever the switching had carried that, and its diffusion wasn't searched. Deep in a domain the defect lies 12.2 Å or more from either wall. Each time DFT relaxed it, the learned potential PET-MAD then relaxed 11 shaken copies, and DFT tried the lowest other forms that it found, and those from the wall's other places, if any. PET-MAD also relaxed up to 10 starts each time with one nearby oxygen moved by about 1 Å. DFT tried up to three low forms from those, and any like forms from the other places, short of a hop, which lowered none of the structures. A wall's stated distance leaves out any slide or lean of under a fifth of a step. At its lowest place, the host's moves and any empty site count from a clean cell whose wall lies only about there, which can shift them by 0.1 Å or more. A climbing elastic band joins each place to the next. It began on the clean wall's path, and on another too where PET-MAD found a lower one from other orders of the moving rows. The values in r²SCAN, PBEsol, LDA and HSE06 are single points on the main method's structures, stretched to each one's own lattice, which tend to agree better than separate relaxations would. Our DFT code's energies are on a shifted 2×2×1 k-mesh, at a cutoff of 540 eV (510 in HSE06). Its search for lower electronic states was on for each of those points, which were closed shells, without spin.", "numerical_checks": "For 55 cases in AlN, GaN and ZnO, a cell of 1.5 or 2 times the area, with longer columns, changed 54 bindings by 0.012 eV on average (7% of their mean size, and 0.15 eV at most, though some under 0.04 eV rose by half or more), and one by 0.22 eV, or 46% (GaN's N vacancy with a charge of +3, which took another form in the wider cell). But the barrier through the defect, less the clean wall's, fell in 46 of the 47 that have one, on average by about 100% of its mean size, and in nine enough to change its sign. For three defects in PbTiO₃, at 2.25 times the area, those two changes were 27% and 87%. For six at HfO₂'s Pbca wall, at twice the area, they were 7% and 104%, and for a charged vacancy the second changed sign. At another of HfO₂'s (010) walls three bindings fell by 8 to 38%, most for a charged vacancy that had held the wall partway through a step. So barriers, and such bindings, hold only for the cell that is named. Other walls of fluorites, and the niobates, hadn't been compared so. In 16 cases VASP's bindings on the same structures differed by 4% on average. Three times as many shaken copies changed none of 15 defects in AlN, HfO₂ and PbTiO₃ by over 1 meV, but shakes can miss a lower form altogether. Only fluorites can have had such starts, and the method says if they did. ", "series": ["The head-to-tail 90° wall on (011), a twin that exchanges b and c, by the operation (a,c,b), moving so that each oxygen stays within its own tetrahedron of cations, in Hf₀.₅Zr₀.₅O₂ (ordered, in planes that alternate along a), on its own relaxed lattice, with a defect at (0, 0, 0) of the non-polar parent's cell, in a supercell of 264 sites, changing the defect", "The head-to-tail 90° wall on (011), a twin that exchanges b and c, by the operation (a,c,b), moving so that each oxygen stays within its own tetrahedron of cations, with La in place of a cation, with a charge of −1, at (0, 0, 0) of the non-polar parent's cell, in a supercell of 264 sites, changing the crystal"], "lab_check": "No measured wall energy, barrier or binding energy was found for HfO₂ or ZrO₂, so these values are unchecked. Of the first twelve 180° walls calculated in Hf₀.₅Zr₀.₅O₂, the main method's lowest is the one that is locally Pbca, which is the one that has been imaged (PMC8814215). That is a weak test, since earlier calculations agree. A preprint's line scans find more La at two of HfO₂'s walls than in the domains (arXiv:2603.15041), and our mark, set beforehand, was that La paired with a vacancy binds by over 0.05 eV at more than half of the walls. It does so at four of the six that were calculated, one of them by only 0.07 eV, and the other two give no binding, since the vacancy hops. That too is weak, as it tests only a sign, and our rule for telling a hop was settled after those runs.", "doubts": ["Some of these results are doubtful; see the notes after them."], "frame": "The wall lies in the xy plane, with the domain A above it and B below, and a step moves it upwards, so that B grows. From the non-polar parent, A's cations are shifted against its anions towards +x, and B's towards −x, and at a 90° wall both towards +z as well. A row is a line of atoms along x.", "meanings": "The binding energy is how far the lowest of the wall's places lies below the defect deep in the domain that it prefers. It's about zero or negative for a defect that repels the wall. The highest climb is the largest rise from any place to a later one as the wall passes, where steps beyond those calculated are taken to have the clean barrier.", "binding_energy_eV": {"r²SCAN+rVV10": 0.18, "r²SCAN": 0.168, "PBEsol": 0.169, "LDA": 0.197, "HSE06": 0.166}, "energy_deep_in_B_less_that_deep_in_A_eV": {"r²SCAN+rVV10": 0.0, "r²SCAN": -0.001, "PBEsol": 0.0, "LDA": 0.001, "HSE06": -0.001}, "clean_wall's_barrier_eV": {"r²SCAN+rVV10": 0.067, "r²SCAN": 0.054, "PBEsol": 0.068, "LDA": 0.088, "HSE06": 0.041}, "highest_climb_to_pass_the_defect_upwards_and_downwards_eV": {"r²SCAN+rVV10": [0.299, 0.479], "r²SCAN": [0.266, 0.435], "PBEsol": [0.277, 0.445], "LDA": [0.302, 0.5], "HSE06": [0.254, 0.421]}, "agreement": "The methods agree on the sign of the defect's binding energy to the wall, and span 16% of the largest value. The methods agree on the sign of the highest climb to pass the defect, in the harder direction, less the clean wall's barrier, and span 9% of the largest value.", "as_the_wall_passes": {"states": ["defect deep in A", "wall 5.7 Å below the defect", "top of band 1", "wall 2.3 Å above the defect", "top of band 2", "wall 5.1 Å above the defect", "defect deep in B"], "energies_eV": {"r²SCAN+rVV10": [0.0, 0.142, 0.299, -0.18, -0.125, -0.124, 0.0], "r²SCAN": [0.0, 0.124, 0.266, -0.169, -0.123, -0.122, -0.001], "PBEsol": [0.0, 0.115, 0.277, -0.169, -0.114, -0.113, 0.0], "LDA": [0.0, 0.132, 0.302, -0.197, -0.126, -0.124, 0.001], "HSE06": [0.0, 0.117, 0.254, -0.167, -0.126, -0.126, -0.001]}}, "in_r²SCAN+rVV10": {"clean_wall_energy_mJ_per_m2": 290, "single_domain": {"lattice_Å": {"a": 5.251, "b": 5.039, "c": 5.063}, "change_of_polarisation_as_the_wall_passes_by_Berry_phases_µC_per_cm2": 76.5}, "deep_in_A": {"La in place of Hf": {"distances_to_the_nearest_counter_ions_Å": [2.21, 2.3, 2.38, 2.41, 2.43, 2.44, 2.45, 3.02], "Bader_charge": 2.14}, "furthest_move_of_a_host_atom": "O, by 0.31 Å"}, "deep_in_B": {"La in place of Hf": {"distances_to_the_nearest_counter_ions_Å": [2.21, 2.3, 2.38, 2.41, 2.43, 2.44, 2.45, 3.02], "Bader_charge": 2.14}, "furthest_move_of_a_host_atom": "O, by 0.31 Å"}, "at_the_lowest_of_the_wall's_places": {"La in place of Hf": {"distances_to_the_nearest_counter_ions_Å": [2.23, 2.32, 2.41, 2.41, 2.41, 2.43, 2.51, 2.88], "Bader_charge": 2.14}, "furthest_move_of_a_host_atom": "O, by 0.32 Å"}}, "from_the_last_filled_level_to_the_first_empty_one_on_the_k-mesh_deep_in_A_deep_in_B_and_at_the_lowest_place_eV": {"about": "The charged sheet bends the bands across this cell, which can narrow these by 1 eV or more, and in a squat cell its images can widen them. So they're neither the crystal's gap nor a lone defect's level.", "r²SCAN+rVV10": [4.38, 4.39, 4.4], "HSE06": [5.49, 5.49, 5.5], "with_the_walls_and_no_defect": {"r²SCAN+rVV10": 4.63, "HSE06": 5.75}}, "structure_in_r²SCAN+rVV10": {"about": "The atoms within 3.9 Å of the defect at the lowest of the wall's places, in Å from it.", "atoms": ["La 0.000 0.000 0.000", "O -1.979 -0.938 -0.413", "O 1.879 -1.351 -0.090", "O 0.040 1.195 2.091", "O 0.704 0.804 -2.160", "O -1.428 1.943 -0.085", "O 1.930 1.468 0.097", "O 0.172 -1.642 1.887", "O 0.058 -1.784 -2.255", "Hf 3.503 -0.118 0.003", "Zr 1.800 2.504 -1.758", "O -1.239 -3.377 -0.116", "Hf 0.194 -0.222 3.588", "Zr -1.625 2.659 1.895", "Zr -1.707 -2.637 1.853", "Zr 1.820 2.556 1.868", "Zr -1.946 -2.486 -1.837", "Hf -0.104 -0.167 -3.692", "O -1.743 -0.836 3.163", "Zr 1.800 -2.771 -1.716", "Hf -3.791 -0.160 0.003", "Zr 1.955 -2.706 1.844", "Zr -1.918 2.789 -1.831"]}, "notes_on_the_results": {"doubts": ["The potential steps by 0.17 V at the wall, and the periodic cell distorts that, which can move this charged defect's energies by about 0.08 eV.", "At 1 of its places the flat wall was no minimum, and all or part of it moved with no barrier."]}, "run_times": ["r²SCAN+rVV10 relaxation of the unit cell in our DFT code, with starts or steps proposed by the learned potential PET-MAD, and its Berry phases (12 atoms): 67 s on 8 vCPUs (AMD EPYC).", "r²SCAN+rVV10 relaxations and elastic bands of a clean wall in our DFT code, with starts or steps proposed by the learned potential PET-MAD and a rough term for long-range fields (132 atoms): 2,234 s on 16 vCPUs (AMD EPYC).", "r²SCAN+rVV10 single points in our DFT code, with a search for lower electronic states, 3 runs (132 to 264 atoms): 2,261 to 6,161 s each on 16 vCPUs (Intel Xeon).", "r²SCAN+rVV10 relaxations and elastic bands of the clean wall in the defect's cell, in our DFT code, with starts or steps proposed by the learned potential PET-MAD (264 atoms): 5,645 s on 32 vCPUs (Intel Xeon).", "r²SCAN+rVV10 relaxations of the defect with the wall at one place, in our DFT code, with starts or steps proposed by the learned potential PET-MAD, 6 runs (264 atoms): 423 to 1,105 s each on 16 vCPUs (AMD EPYC, Intel Xeon).", "r²SCAN+rVV10 relaxations in our DFT code, where the defect's forms at the wall's places differed, from each other's (264 atoms): 2,349 s on 16 vCPUs (Intel Xeon).", "a search by the learned potential PET-MAD for forms of the defect with one anion moved far, and r²SCAN+rVV10 relaxations in our DFT code of any low ones, 6 runs: 117 to 191 s each on 16 vCPUs (AMD EPYC, Intel Xeon).", "r²SCAN+rVV10 elastic bands of one step of the wall, in our DFT code, with starts or steps proposed by the learned potential PET-MAD, 2 runs (264 atoms): 3,737 to 4,990 s each on 16 vCPUs (Intel Xeon).", "r²SCAN relaxation of the unit cell in our DFT code, with starts or steps proposed by the learned potential PET-MAD, and its Berry phases (12 atoms): 382 s on 8 vCPUs (Intel Xeon).", "r²SCAN single points in our DFT code, with a search for lower electronic states, 2 runs (264 atoms): 1,920 to 4,410 s each on 16 vCPUs (AMD EPYC, Intel Xeon).", "PBEsol relaxation of the unit cell in our DFT code, with starts or steps proposed by the learned potential PET-MAD, and its Berry phases (12 atoms): 91 s on 8 vCPUs (AMD EPYC).", "PBEsol single points in our DFT code, with a search for lower electronic states, 2 runs (264 atoms): 416 to 629 s each on 16 vCPUs (AMD EPYC).", "LDA relaxation of the unit cell in our DFT code, with starts or steps proposed by the learned potential PET-MAD, and its Berry phases (12 atoms): 161 s on 8 vCPUs (Intel Xeon).", "LDA single points in our DFT code, with a search for lower electronic states, 2 runs (264 atoms): 632 to 1,398 s each on 16 vCPUs (AMD EPYC, Intel Xeon).", "HSE06 relaxation of the unit cell in our DFT code, with starts or steps proposed by the learned potential PET-MAD (12 atoms): 289 s on 8 vCPUs (Intel Xeon).", "HSE06 single points in our DFT code, with a search for lower electronic states, 2 runs (264 atoms): 8,632 to 16,797 s each on 32 vCPUs (Intel Xeon)."]}